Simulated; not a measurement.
{"material": "Pd₂Ge on β-Ga₂O₃(100)", "family": "contacts to zinc oxide and gallium oxide", "design": {"semiconductor": "beta-Ga2O3", "face": "(100)", "contact": "Pd2Ge"}, "name": "Pd₂Ge on β-Ga₂O₃(100)", "semiconductor": "beta-Ga2O3", "semiconductor_face": "(100)", "contact": "Pd2Ge", "contact_structure": "Fe₂P type", "contact_space_group": "P-62m", "spin": "none, so any magnetic order is left out", "terminating_element": null, "segregated_element": null, "method": "Periodic cells of alternating semiconductor and contact, each with two interfaces and its own orientation of the contact, which takes the strain. The learned potential PET-MAD chose each cell's endings and arrangement. The DFT code then relaxed all but the semiconductor's middle in r²SCAN (PAW, 480 eV). A barrier joins r²SCAN's Fermi level to the bulk's HSE06 band edges through the electrostatic potential in that middle. It and the interface energy are means of the cell's two interfaces. The interface energy is against the bulk semiconductor and the strained contact, whose strain energy is the learned potential's, at the chemical potentials given, which are in the middle of any range that is left free, and against the pure element for any added atoms. That with no reservoir has each cell at the potentials that favour it least, of those that the two crystals allow. A relaxation has settled once its forces are under 0.12 eV/Å and the next step promises under 0.03 eV, or once they are under 0.35 eV/Å and two steps have gained under 0.03 eV.", "check_against_measurements": {"summary": "This method failed its comparison with measurements on such contacts. Against published electron barriers of 28 contacts on ZnO and β-Ga₂O₃, it was 0.57 eV off (root mean square), and 0.28 eV too low on average. The difference between two contacts was 0.75 eV off, which is worse than the 0.25 eV of predicting none, as it makes barriers vary with the metal far more than measured ones do. Compounds and interface energies are unchecked. That comparison came before the search was made to favour stoichiometric faces, and a rerun of most of its cases was still worse than predicting none. The calculated gaps of ZnO and β-Ga₂O₃ are only 2.50 and 4.19 eV, against a measured 3.35 (as quoted in Allen's thesis, University of Canterbury, 2008) and 4.88 (as quoted by Mock et al., Physical Review B 96, 245205, 2017), so hole barriers are probably too low. So these values are this method's, and aren't known to be a real contact's.", "properties": {}}, "notes": ["with one cell, the barrier is that of the arrangement found, and another search could give a different one", "every interface is clean and at 0 K; the search lets the outer 3 to 4 Å of each crystal mix, which for a reactive metal can take up most or all of the contact, as that may be only 11 Å thick", "the search is short and can miss the lowest arrangement, and the barriers have no image lowering or band bending", "the k-mesh is shifted to leave out the zone's centre, so states at a band's very edge aren't sampled; a negative barrier means that the Fermi level lies in the band, and its size is rough", "in choosing the cells, any more or less O than a stoichiometric face has was priced at whichever end of the semiconductor's range of chemical potentials favours it least"], "caution": "Some of these results are doubtful; see the notes after them.", "electron_barrier_eV": 0.7, "hole_barrier_eV": 3.48, "hse06_band_gap_eV": 4.19, "interface_energy_J_per_m2": 1.78, "interface_energy_with_no_reservoir_J_per_m2": 1.78, "values_are": "means over the cells", "cells_without_a_result": 0, "barrier_standard_error_eV": 0.27, "barrier_standard_error_is": "from the 0.27 eV by which such a contact's cells usually scatter", "chemical_potentials_against_the_elements_eV": {"Ga": -2.61, "O": -1.74, "Pd": -0.4, "Ge": -0.8}, "cells": [{"contact_face": "(10-10)", "contact_strains_percent": [5.4, -4.5], "area_angstrom2": 70.6, "formula": "Ga64Ge27O96Pd54", "electron_barrier_eV": 0.7, "hole_barrier_eV": 3.48, "interface_energy_J_per_m2": 1.78, "k_mesh": [4, 4, 1], "largest_force_eV_per_angstrom": 0.104, "relaxation_settled": true, "thickest_mixed_layer_angstrom": 0.0, "contact_atoms": 81, "contact_atoms_over_3.6_angstrom_from_the_semiconductors": 63, "structure_from_the_learned_potential": {"lattice_angstrom": [[3.038, 5.808, 0.0], [-9.115, 5.808, 0.0], [-4.535, -0.806, 42.509]], "species": ["Pd", "Pd", "Pd", "Pd", "Pd", "Pd", "Ge", "Ge", "Ge", "Pd", "Pd", "Pd", "Ge", "Ge", "Ge", "Pd", "Pd", "Pd", "O", "O", "O", "O", "O", "O", "O", "O", "Ga", "Ga", "Ga", "Ga", "Ga", "Ga", "Ga", "Ga", "O", "O", "O", "O", "O", "O", "O", "O", "Ga", "Ga", "Ga", "Ga", "Ga", "Ga", "Ga", "Ga", "O", "O", "O", "O", "O", "O", "O", "O", "O", "O", "O", "O", "O", "O", "O", "O", "Ga", "Ga", "Ga", "Ga", "Ga", "Ga", "Ga", "Ga", "O", "O", "O", "O", "O", "O", "O", "O", "Ga", "Ga", "Ga", "Ga", "Ga", "Ga", "Ga", "Ga", "O", "O", "O", "O", "O", "O", "O", "O", "O", "O", "O", "O", "O", "O", "O", "O", "Ga", "Ga", "Ga", "Ga", "Ga", "Ga", "Ga", "Ga", "O", "O", "O", "O", "O", "O", "O", "O", "Ga", "Ga", "Ga", "Ga", "Ga", "Ga", "Ga", "Ga", "O", "O", "O", "O", "O", "O", "O", "O", "O", "O", "O", "O", "O", "O", "O", "O", "Ga", "Ga", "Ga", "Ga", "Ga", "Ga", "Ga", "Ga", "O", "O", "O", "O", "O", "O", "O", "O", "Ga", "Ga", "Ga", "Ga", "Ga", "Ga", "Ga", "Ga", "O", "O", "O", "O", "O", "O", "O", "O", "Pd", "Pd", "Pd", "Ge", "Ge", "Ge", "Pd", "Pd", "Pd", "Ge", "Ge", "Ge", "Pd", "Pd", "Pd", "Pd", "Pd", "Pd", "Pd", "Pd", "Pd", "Ge", "Ge", "Ge", "Pd", "Pd", "Pd", "Pd", "Pd", "Pd", "Ge", "Ge", "Ge", "Pd", "Pd", "Pd", "Ge", "Ge", "Ge", "Pd", "Pd", "Pd", "Pd", "Pd", "Pd", "Pd", "Pd", "Pd", "Ge", "Ge", "Ge", "Pd", "Pd", "Pd", "Pd", "Pd", "Pd", "Ge", "Ge", "Ge", "Pd", "Pd", "Pd"], "cartesian_positions_angstrom": [[-0.161, 1.622, -15.604], [-6.159, 5.467, -15.566], [-3.15, 3.553, -15.563], [-0.59, 4.645, -15.449], [-6.65, 8.5, -15.438], [-3.58, 6.559, -15.415], [-5.5, 10.794, -15.397], [-2.468, 8.823, -15.394], [0.509, 6.903, -15.346], [1.728, 5.286, -13.871], [-4.349, 9.153, -13.855], [-1.353, 7.28, -13.727], [0.612, 3.1, -13.773], [-2.374, 5.039, -13.687], [-5.393, 6.937, -13.691], [-7.778, 6.511, -13.43], [-4.744, 4.518, -13.361], [-1.768, 2.577, -13.371], [-1.533, 7.483, -11.054], [-1.504, 1.661, -11.027], [-7.579, 7.45, -11.027], [-4.574, 4.235, -11.02], [1.54, 4.196, -10.983], [-4.566, 7.477, -10.986], [-4.564, 10.008, -11.013], [-1.509, 4.212, -10.932], [-3.036, 2.939, -10.788], [-3.057, 8.74, -10.758], [0.008, 2.941, -10.746], [-6.072, 8.744, -10.718], [1.527, 5.838, -10.079], [-1.516, 5.868, -10.069], [-7.594, 5.827, -10.07], [-4.56, 5.858, -10.05], [0.008, 5.884, -9.048], [-3.036, 5.878, -9.036], [0.004, 0.052, -9.04], [-6.081, 5.851, -9.031], [-3.05, 2.91, -8.89], [-3.036, 8.722, -8.871], [0.009, 2.894, -8.86], [-6.076, 8.707, -8.842], [-1.528, 2.939, -7.837], [-4.554, 2.939, -7.822], [-4.549, 8.748, -7.807], [1.516, 2.939, -7.798], [0.0, 5.766, -7.057], [-3.035, 5.76, -7.05], [-6.078, 11.573, -7.052], [-6.076, 5.758, -7.046], [-1.518, 4.561, -7.014], [-4.553, 4.559, -6.999], [1.518, 4.566, -6.994], [-4.557, 10.369, -6.989], [-1.522, 1.348, -6.898], [-1.518, 7.152, -6.896], [-4.553, 7.148, -6.891], [-7.594, 7.146, -6.886], [-3.035, 5.962, -5.066], [-0.002, 5.963, -5.068], [-6.073, 5.963, -5.064], [-0.002, 0.155, -5.064], [-3.038, 8.578, -4.931], [-3.038, 2.77, -4.931], [-6.076, 8.578, -4.931], [0.0, 2.77, -4.931], [-1.519, 7.369, -4.864], [-1.519, 1.561, -4.864], [-4.557, 7.369, -4.864], [-7.596, 7.369, -4.864], [-3.038, 4.38, -4.054], [0.0, 4.38, -4.054], [-6.076, 4.38, -4.054], [-6.076, 10.188, -4.054], [-1.519, 4.423, -3.02], [1.519, 4.423, -3.02], [-4.557, 4.423, -3.02], [-4.557, 10.231, -3.02], [-1.519, 7.234, -2.931], [-1.519, 1.426, -2.931], [-4.557, 7.234, -2.931], [-7.596, 7.234, -2.931], [0.0, 7.276, -1.897], [0.0, 1.469, -1.897], [-3.038, 7.276, -1.897], [-6.076, 7.276, -1.897], [-1.519, 4.288, -1.087], [1.519, 4.288, -1.087], [-4.557, 4.288, -1.087], [-4.557, 10.096, -1.087], [0.0, 3.079, -1.02], [-6.076, 8.886, -1.02], [-3.038, 3.079, -1.02], [-3.038, 8.886, -1.02], [0.0, 5.69, -0.913], [-6.076, 11.498, -0.913], [-3.038, 5.69, -0.913], [-6.076, 5.69, -0.913], [-1.519, 4.504, 0.913], [1.519, 4.504, 0.913], [-4.557, 4.504, 0.913], [-4.557, 10.312, 0.913], [-1.519, 7.116, 1.02], [-1.519, 1.308, 1.02], [-4.557, 7.116, 1.02], [-7.596, 7.116, 1.02], [0.0, 5.907, 1.087], [0.0, 0.099, 1.087], [-3.038, 5.907, 1.087], [-6.076, 5.907, 1.087], [-1.519, 2.918, 1.897], [1.519, 2.918, 1.897], [-4.557, 2.918, 1.897], [-4.557, 8.726, 1.897], [0.0, 2.961, 2.931], [-6.076, 8.769, 2.931], [-3.038, 2.961, 2.931], [-3.038, 8.769, 2.931], [0.0, 5.772, 3.02], [-6.076, 11.58, 3.02], [-3.038, 5.772, 3.02], [-6.076, 5.772, 3.02], [1.519, 5.814, 4.054], [-7.596, 5.814, 4.054], [-1.519, 5.814, 4.054], [-4.557, 5.814, 4.054], [0.0, 2.826, 4.864], [-6.076, 8.634, 4.864], [-3.038, 2.826, 4.864], [-3.038, 8.634, 4.864], [-7.596, 7.424, 4.931], [-4.557, 7.424, 4.931], [-1.519, 1.616, 4.931], [-1.519, 7.424, 4.931], [1.523, 4.231, 5.065], [-4.555, 10.04, 5.067], [-1.522, 4.232, 5.067], [-4.561, 4.232, 5.07], [0.002, 3.043, 6.887], [-3.041, 3.048, 6.892], [-6.072, 8.849, 6.897], [-3.042, 8.848, 6.901], [-0.001, 5.628, 6.986], [-6.073, 11.432, 7.002], [-6.076, 5.634, 7.009], [-3.046, 5.633, 7.015], [1.517, 4.429, 7.047], [-4.553, 10.236, 7.051], [-1.524, 4.436, 7.052], [-4.562, 4.432, 7.057], [0.009, 1.444, 7.802], [-0.003, 7.252, 7.798], [-6.067, 7.256, 7.828], [-3.052, 7.256, 7.838], [-1.518, 1.471, 8.838], [-7.595, 7.301, 8.864], [-1.514, 7.27, 8.854], [-4.566, 7.293, 8.902], [1.509, 4.32, 9.035], [-1.512, 4.315, 9.041], [-4.551, 10.138, 9.042], [-4.564, 4.326, 9.05], [-6.079, 10.168, 10.05], [-3.036, 4.334, 10.071], [-6.078, 4.367, 10.086], [-0.001, 4.32, 10.079], [-1.513, 1.459, 10.714], [-7.603, 7.27, 10.747], [-1.523, 7.24, 10.737], [-4.556, 7.248, 10.808], [-0.001, 0.194, 10.942], [-3.026, 2.688, 10.975], [-3.027, 5.966, 10.992], [-3.029, 8.522, 10.996], [-6.091, 6.009, 11.014], [0.007, 5.957, 11.008], [-0.003, 2.719, 11.062], [-6.1, 8.57, 11.057], [-6.26, 9.413, 13.336], [-3.24, 7.621, 13.414], [-0.161, 5.716, 13.37], [-3.921, 10.033, 13.696], [2.241, 6.072, 13.668], [-0.85, 8.127, 13.752], [-5.851, 6.417, 13.797], [0.232, 2.503, 13.764], [-2.835, 4.531, 13.85], [-0.925, 4.15, 15.334], [-3.985, 6.129, 15.394], [-7.038, 7.992, 15.379], [-5.138, 3.856, 15.434], [-2.034, 1.859, 15.384], [-8.137, 5.743, 15.442], [1.447, 4.631, 15.528], [-4.688, 8.576, 15.589], [-1.602, 6.608, 15.575], [-5.878, 6.306, 16.995], [0.184, 2.424, 16.972], [-2.822, 4.354, 16.955], [-3.922, 9.966, 17.447], [2.16, 6.066, 17.416], [-0.854, 8.016, 17.431], [-6.395, 9.148, 17.784], [-0.282, 5.261, 17.736], [-3.33, 7.234, 17.756], [-7.888, 6.293, 18.986], [-1.806, 2.404, 18.986], [-4.834, 4.32, 18.973], [-5.41, 6.998, 19.325], [0.642, 3.137, 19.318], [-2.373, 5.048, 19.302], [-4.352, 9.178, 19.729], [1.716, 5.312, 19.723], [-1.306, 7.219, 19.718], [-5.473, 10.886, 21.242], [0.604, 7.003, 21.258], [-2.428, 8.931, 21.244], [-6.642, 8.572, 21.238], [-0.559, 4.697, 21.264], [-3.591, 6.626, 21.244], [-6.147, 5.611, 21.241], [-0.081, 1.753, 21.253], [-3.111, 3.68, 21.248], [-4.355, 9.183, 22.759], [1.734, 5.303, 22.78], [-1.314, 7.236, 22.777], [-5.416, 7.002, 23.164], [0.655, 3.134, 23.181], [-2.383, 5.062, 23.186], [-7.874, 6.286, 23.508], [-1.805, 2.4, 23.52], [-4.844, 4.334, 23.511], [-6.368, 9.133, 24.731], [-0.287, 5.289, 24.749], [-3.349, 7.242, 24.724], [-3.919, 9.953, 25.057], [2.182, 6.078, 25.073], [-0.869, 8.028, 25.061], [-5.87, 6.296, 25.509], [0.202, 2.431, 25.522], [-2.846, 4.378, 25.523]]}, "structure_relaxed_in_r2scan": {"lattice_angstrom": [[3.038, 5.808, 0.0], [-9.115, 5.808, 0.0], [-4.47, -0.825, 42.497]], "species": ["Pd", "Pd", "Pd", "Pd", "Pd", "Pd", "Ge", "Ge", "Ge", "Pd", "Pd", "Pd", "Ge", "Ge", "Ge", "Pd", "Pd", "Pd", "O", "O", "O", "O", "O", "O", "O", "O", "Ga", "Ga", "Ga", "Ga", "Ga", "Ga", "Ga", "Ga", "O", "O", "O", "O", "O", "O", "O", "O", "Ga", "Ga", "Ga", "Ga", "Ga", "Ga", "Ga", "Ga", "O", "O", "O", "O", "O", "O", "O", "O", "O", "O", "O", "O", "O", "O", "O", "O", "Ga", "Ga", "Ga", "Ga", "Ga", "Ga", "Ga", "Ga", "O", "O", "O", "O", "O", "O", "O", "O", "Ga", "Ga", "Ga", "Ga", "Ga", "Ga", "Ga", "Ga", "O", "O", "O", "O", "O", "O", "O", "O", "O", "O", "O", "O", "O", "O", "O", "O", "Ga", "Ga", "Ga", "Ga", "Ga", "Ga", "Ga", "Ga", "O", "O", "O", "O", "O", "O", "O", "O", "Ga", "Ga", "Ga", "Ga", "Ga", "Ga", "Ga", "Ga", "O", "O", "O", "O", "O", "O", "O", "O", "O", "O", "O", "O", "O", "O", "O", "O", "Ga", "Ga", "Ga", "Ga", "Ga", "Ga", "Ga", "Ga", "O", "O", "O", "O", "O", "O", "O", "O", "Ga", "Ga", "Ga", "Ga", "Ga", "Ga", "Ga", "Ga", "O", "O", "O", "O", "O", "O", "O", "O", "Pd", "Pd", "Pd", "Ge", "Ge", "Ge", "Pd", "Pd", "Pd", "Ge", "Ge", "Ge", "Pd", "Pd", "Pd", "Pd", "Pd", "Pd", "Pd", "Pd", "Pd", "Ge", "Ge", "Ge", "Pd", "Pd", "Pd", "Pd", "Pd", "Pd", "Ge", "Ge", "Ge", "Pd", "Pd", "Pd", "Ge", "Ge", "Ge", "Pd", "Pd", "Pd", "Pd", "Pd", "Pd", "Pd", "Pd", "Pd", "Ge", "Ge", "Ge", "Pd", "Pd", "Pd", "Pd", "Pd", "Pd", "Ge", "Ge", "Ge", "Pd", "Pd", "Pd"], "cartesian_positions_angstrom": [[-0.192, 1.646, -15.592], [-6.231, 5.497, -15.567], [-3.21, 3.574, -15.609], [-0.643, 4.65, -15.512], [-6.722, 8.537, -15.397], [-3.659, 6.565, -15.409], [-5.556, 10.807, -15.378], [-2.522, 8.844, -15.406], [0.48, 6.911, -15.446], [1.644, 5.316, -13.876], [-4.383, 9.154, -13.841], [-1.37, 7.231, -13.814], [0.54, 3.141, -13.73], [-2.406, 5.025, -13.717], [-5.447, 6.965, -13.699], [-7.829, 6.528, -13.429], [-4.782, 4.529, -13.399], [-1.843, 2.601, -13.438], [-1.526, 7.485, -10.991], [-1.504, 1.664, -10.952], [-7.567, 7.45, -10.982], [-4.57, 4.227, -10.97], [1.565, 4.201, -10.934], [-4.552, 7.476, -10.936], [-4.552, 9.998, -10.946], [-1.512, 4.215, -10.888], [-3.027, 2.933, -10.784], [-3.042, 8.737, -10.749], [0.014, 2.948, -10.791], [-6.061, 8.741, -10.714], [1.537, 5.841, -10.056], [-1.512, 5.866, -10.049], [-7.586, 5.83, -10.055], [-4.553, 5.851, -10.037], [0.014, 5.876, -9.004], [-3.033, 5.874, -8.993], [0.016, 0.047, -8.996], [-6.074, 5.85, -8.991], [-3.046, 2.916, -8.86], [-3.029, 8.726, -8.834], [0.019, 2.902, -8.86], [-6.068, 8.708, -8.814], [-1.512, 2.941, -7.852], [-4.547, 2.942, -7.813], [-4.544, 8.75, -7.801], [1.516, 2.942, -7.809], [0.006, 5.759, -7.057], [-3.03, 5.751, -7.048], [-6.073, 11.567, -7.051], [-6.072, 5.754, -7.045], [-1.51, 4.549, -6.97], [-4.55, 4.552, -6.946], [1.522, 4.556, -6.952], [-4.552, 10.361, -6.939], [-1.516, 1.35, -6.871], [-1.515, 7.15, -6.862], [-4.552, 7.148, -6.858], [-7.594, 7.15, -6.858], [-3.032, 5.969, -5.034], [0.002, 5.97, -5.037], [-6.073, 5.971, -5.031], [-0.001, 0.163, -5.034], [-3.038, 8.578, -4.931], [-3.038, 2.77, -4.931], [-6.076, 8.578, -4.931], [0.0, 2.77, -4.931], [-1.519, 7.369, -4.864], [-1.519, 1.561, -4.864], [-4.557, 7.369, -4.864], [-7.596, 7.369, -4.864], [-3.038, 4.38, -4.054], [0.0, 4.38, -4.054], [-6.076, 4.38, -4.054], [-6.076, 10.188, -4.054], [-1.519, 4.423, -3.02], [1.519, 4.423, -3.02], [-4.557, 4.423, -3.02], [-4.557, 10.231, -3.02], [-1.519, 7.234, -2.931], [-1.519, 1.426, -2.931], [-4.557, 7.234, -2.931], [-7.596, 7.234, -2.931], [0.0, 7.276, -1.897], [0.0, 1.469, -1.897], [-3.038, 7.276, -1.897], [-6.076, 7.276, -1.897], [-1.519, 4.288, -1.087], [1.519, 4.288, -1.087], [-4.557, 4.288, -1.087], [-4.557, 10.096, -1.087], [0.0, 3.079, -1.02], [-6.076, 8.886, -1.02], [-3.038, 3.079, -1.02], [-3.038, 8.886, -1.02], [0.0, 5.69, -0.913], [-6.076, 11.498, -0.913], [-3.038, 5.69, -0.913], [-6.076, 5.69, -0.913], [-1.519, 4.504, 0.913], [1.519, 4.504, 0.913], [-4.557, 4.504, 0.913], [-4.557, 10.312, 0.913], [-1.519, 7.116, 1.02], [-1.519, 1.308, 1.02], [-4.557, 7.116, 1.02], [-7.596, 7.116, 1.02], [0.0, 5.907, 1.087], [0.0, 0.099, 1.087], [-3.038, 5.907, 1.087], [-6.076, 5.907, 1.087], [-1.519, 2.918, 1.897], [1.519, 2.918, 1.897], [-4.557, 2.918, 1.897], [-4.557, 8.726, 1.897], [0.0, 2.961, 2.931], [-6.076, 8.769, 2.931], [-3.038, 2.961, 2.931], [-3.038, 8.769, 2.931], [0.0, 5.772, 3.02], [-6.076, 11.58, 3.02], [-3.038, 5.772, 3.02], [-6.076, 5.772, 3.02], [1.519, 5.814, 4.054], [-7.596, 5.814, 4.054], [-1.519, 5.814, 4.054], [-4.557, 5.814, 4.054], [0.0, 2.826, 4.864], [-6.076, 8.634, 4.864], [-3.038, 2.826, 4.864], [-3.038, 8.634, 4.864], [-7.596, 7.424, 4.931], [-4.557, 7.424, 4.931], [-1.519, 1.616, 4.931], [-1.519, 7.424, 4.931], [1.525, 4.223, 5.032], [-4.552, 10.032, 5.034], [-1.52, 4.225, 5.034], [-4.557, 4.225, 5.037], [0.004, 3.044, 6.855], [-3.037, 3.048, 6.86], [-6.068, 8.849, 6.864], [-3.038, 8.847, 6.87], [0.006, 5.639, 6.936], [-6.068, 11.442, 6.948], [-6.068, 5.644, 6.958], [-3.04, 5.646, 6.968], [1.524, 4.435, 7.046], [-4.547, 10.243, 7.05], [-1.517, 4.444, 7.049], [-4.555, 4.438, 7.057], [0.013, 1.442, 7.797], [0.003, 7.251, 7.795], [-6.057, 7.254, 7.827], [-3.048, 7.255, 7.845], [-1.512, 1.469, 8.812], [-7.588, 7.302, 8.829], [-1.504, 7.27, 8.83], [-4.56, 7.29, 8.884], [1.52, 4.33, 8.992], [-1.501, 4.32, 8.994], [-4.543, 10.145, 8.998], [-4.554, 4.332, 9.008], [-6.069, 10.164, 10.032], [-3.024, 4.338, 10.048], [-6.07, 4.364, 10.067], [0.01, 4.329, 10.057], [-1.502, 1.457, 10.716], [-7.591, 7.272, 10.736], [-1.509, 7.248, 10.739], [-4.544, 7.249, 10.832], [0.011, 0.198, 10.888], [-3.008, 2.695, 10.928], [-3.008, 5.969, 10.933], [-3.012, 8.523, 10.938], [-6.087, 6.01, 10.955], [0.016, 5.965, 10.957], [0.008, 2.717, 10.991], [-6.095, 8.565, 11.0], [-6.24, 9.434, 13.39], [-3.266, 7.625, 13.449], [-0.165, 5.692, 13.414], [-3.904, 10.052, 13.721], [2.238, 6.065, 13.67], [-0.864, 8.115, 13.754], [-5.858, 6.426, 13.824], [0.267, 2.445, 13.823], [-2.842, 4.499, 13.867], [-0.923, 4.137, 15.355], [-3.991, 6.112, 15.42], [-7.017, 7.999, 15.44], [-5.14, 3.838, 15.462], [-2.064, 1.855, 15.398], [-8.153, 5.745, 15.45], [1.436, 4.643, 15.555], [-4.671, 8.58, 15.62], [-1.619, 6.606, 15.585], [-5.895, 6.277, 17.003], [0.156, 2.412, 16.979], [-2.836, 4.321, 16.96], [-3.979, 9.979, 17.467], [2.112, 6.078, 17.422], [-0.918, 8.015, 17.438], [-6.425, 9.096, 17.808], [-0.315, 5.246, 17.75], [-3.359, 7.175, 17.773], [-7.901, 6.299, 18.987], [-1.833, 2.399, 18.978], [-4.846, 4.314, 18.966], [-5.43, 7.013, 19.326], [0.604, 3.161, 19.314], [-2.401, 5.066, 19.296], [-4.353, 9.177, 19.731], [1.709, 5.316, 19.714], [-1.326, 7.222, 19.722], [-5.482, 10.902, 21.236], [0.601, 7.016, 21.248], [-2.429, 8.946, 21.254], [-6.657, 8.601, 21.223], [-0.573, 4.723, 21.253], [-3.614, 6.659, 21.273], [-6.153, 5.626, 21.244], [-0.086, 1.777, 21.249], [-3.116, 3.704, 21.249], [-4.366, 9.19, 22.761], [1.719, 5.302, 22.775], [-1.312, 7.235, 22.773], [-5.457, 7.033, 23.166], [0.629, 3.147, 23.19], [-2.391, 5.073, 23.186], [-7.903, 6.292, 23.504], [-1.812, 2.391, 23.523], [-4.853, 4.331, 23.531], [-6.407, 9.113, 24.713], [-0.304, 5.255, 24.739], [-3.368, 7.159, 24.692], [-3.981, 9.982, 25.035], [2.118, 6.094, 25.064], [-0.911, 8.024, 25.052], [-5.909, 6.293, 25.494], [0.184, 2.405, 25.533], [-2.82, 4.331, 25.511]]}}], "notes_on_the_results": {"notes": ["the valence edge is the highest level on the k-mesh, without spin–orbit coupling, so the gap and the hole barrier may be a little over this method's converged values"]}, "run_times": ["structure search with the learned potential PET-MAD (241 atoms): 1,506 s on 16 vCPUs (AMD EPYC).", "r²SCAN relaxation (241 atoms): 1,097 s on 16 vCPUs (Intel Xeon).", "r²SCAN single point (241 atoms): 960 s on 60 vCPUs (AMD EPYC)."]}